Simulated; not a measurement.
{"formula": "IrSbS0.75Te0.25", "space_group": "P2_13", "property": "random alloy", "of": {"alloy": "IrSbS1-xTex", "x": 0.25}, "method": {"name": "r²SCAN on a special quasirandom cell of 96 atoms, at 0 K and without the entropy of mixing; the gap is HSE06's without spin–orbit coupling, self-consistent on one k-point, plus what a dense mesh adds in the end members, and with degenerate band edges averaged", "program": "The DFT code, and icet 4.0 for the arrangement", "known_error": "In our tests on nine compounds of Pd, Pt or Ir without moments, none an oxide, fluoride or chloride, HSE06 missed the measured gap by 0.3 eV on average, either way; in 15 alloys, mostly of tetrahedral semiconductors, its bowing was 0.2 eV off on average."}, "notes": ["A point with no name holds a band edge of an end member, and in the alloy may lie on a valley's slope.", "The distances are means over each shared site's 4 nearest atoms.", "Coordinates of k are in the reciprocal axes of the conventional cell."], "values": {"band_gap_eV": 1.9, "band_gap_with_spin_orbit_eV": 1.83, "gap_type": "indirect", "valence_top_at": "near k = (0.4, 0, 0.33)", "conduction_bottom_at": "Γ", "least_direct_gap_eV": 2.15, "gaps_to_the_conduction_edge_at_other_points_eV": {"near k = (0.2, 0.2, 0)": 1.92, "near k = (0.48, 0.48, 0.48)": 1.99, "near k = (0.2, 0, 0)": 2.0}, "bowing_at_this_x_eV": 0.78, "bowing_with_spin_orbit_eV": 0.6, "end_members_gaps_in_this_structure_eV": {"IrSbS": 2.21, "IrSbTe": 1.3}, "mixing_energy_meV_per_atom": 43.0, "interaction_parameter_eV_per_shared_site": 0.688, "formation_energy_eV_per_atom": -0.517, "density_g_per_cm3": 10.41, "volume_Å3_per_atom": 19.66, "volume_above_vegards_law_percent": 0.6, "mean_nearest_neighbour_distances_Å": {"Ir–S": 2.51, "Ir–Te": 2.6, "Sb–S": 2.54, "Sb–Te": 2.73}}, "structure": {"cell": {"a": 6.18}, "sites": [["Ir", "4a", 0.0074, 0.0074, 0.0074], ["Sb", "4a", 0.3768, 0.3768, 0.3768], [{"S": 0.75, "Te": 0.25}, "4a", 0.6186, 0.6186, 0.6186]], "relaxed_in": "r²SCAN", "starting_structure": "one between the relaxed IrSbS and IrSbTe, both begun in the structure of IrSbS, which is a calculated one from the Materials Project"}, "ground_state": {"method": "r²SCAN", "program": "dft", "energy_above_hull_meV_per_atom": 43}, "notes_on_the_results": {"notes": ["The gap with spin–orbit coupling is HSE06's, less the 0.07 eV that the coupling takes from r²SCAN's gap in this cell.", "The bowing is of the gap from near k = (0.4, 0, 0.33) to Γ, which is 2.29 eV in IrSbS and 1.30 in IrSbTe.", "The structure is the supercell's average, in IrSbS's symmetry, and the atoms lie up to 0.17 Å from its sites. A learned potential took the relaxation's first steps, and DFT finished it.", "The formation energy is relative to fcc Ir, rhombohedral Sb, orthorhombic S₈ and trigonal Te."]}, "run_times": {"this_property": ["r²SCAN single point, 3 runs (12 atoms): from 5 s (32 k-points) to 14 s (250 k-points) on 4 vCPUs (AMD EPYC), summing to 32 s.", "r²SCAN relaxation (12 atoms, 54 k-points, 5 steps): 13 s on 4 vCPUs (AMD EPYC).", "r²SCAN single point with band energies, 5 runs (12 atoms, 54 k-points): from 8 s (bands at 10 k-points) to 16 s (bands at 42 k-points) on 4 vCPUs (AMD EPYC), summing to 58 s.", "r²SCAN+SOC single point with band energies, 3 runs (12 atoms, 32 k-points): from 8 s (bands at 11 k-points) to 10 s (with a search for the band edges over many further k-points) on 16 vCPUs (AMD EPYC), summing to 27 s.", "The learned potential PET-MAD, first guess at the structure, which DFT may not use (12 atoms): 13 s on 4 vCPUs (AMD EPYC).", "r²SCAN single point, 5 runs (12 atoms): from 13 s (32 k-points, spin-polarised) to 18 s (64 k-points) on 4 vCPUs (AMD EPYC), summing to 72 s.", "r²SCAN relaxation, 3 runs (12 atoms): from 10 s (32 k-points, 2 steps) to 14 s (3×3×3 k-mesh, 5 steps) on 4 vCPUs (AMD EPYC), summing to 38 s.", "r²SCAN relaxation (96 atoms, 2×2×2 k-mesh, 4 steps): 99 s on 16 vCPUs (AMD EPYC).", "r²SCAN single point with band energies, 5 runs (12 atoms): from 8 s (32 k-points, bands at 10 k-points) to 15 s (32 k-points, bands at 33 k-points) on 4 vCPUs (AMD EPYC), summing to 56 s.", "r²SCAN single point with band energies (96 atoms, 1 k-point, bands at 20 k-points): 2.6 min on 16 vCPUs (AMD EPYC).", "The learned potential PET-MAD, relaxations of the shaken end members, with the choice of their supercell (96 atoms): 33 s on 4 vCPUs (AMD EPYC).", "HSE06 single point with band energies, 4 runs (12 atoms, bands at 5 k-points): from 21 s (8 k-points) to 43 s (54 k-points) on 16 vCPUs (AMD EPYC), summing to 2.2 min.", "icet and the learned potential PET-MAD, search for a special quasirandom structure, and its relaxation to start DFT from (96 atoms): 59 s on 4 vCPUs (AMD EPYC).", "r²SCAN+SOC single point with band energies, 2 runs (12 atoms, 8 k-points, bands at 5 k-points): 23 to 33 s each on 4 vCPUs (AMD EPYC).", "r²SCAN+SOC single point with band energies (96 atoms, 1 k-point, bands at 2 k-points): 2.5 min on 16 vCPUs (AMD EPYC).", "HSE06 single point with unfolded bands (96 atoms, 1 k-point, bands at 5 k-points): 52 min on 32 vCPUs (AMD EPYC).", "Together these used 31 vCPU-hours.", "Of these, the runs added for a random alloy's supercell (methods run: r²SCAN, a learned potential, HSE06, r²SCAN+SOC) used 31 vCPU-hours.", "A calculation may also rest on runs that weren't added for it.", "Its runs, timed or not, include those on its pure end members."]}}